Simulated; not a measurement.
{"material": "amorphous Nb₄₀Ti₃₈La₂₂ oxide", "family": "optical oxide films and glasses", "design": {"base": "Ti", "second": "La", "second_percent": 22, "third": "Nb", "third_percent": 40, "fourth": null, "fourth_percent": 0}, "nominal_atomic_percent": {"La": 7.12, "Nb": 12.94, "O": 67.64, "Ti": 12.3}, "method": "One cell of this glass, which learned potentials quenched from the melt and DFT then relaxed. One cell's values scatter about the glass's. Springs kept the hot anions from pairing. So fast a quench leaves more disorder than a real glass has, and the composition may really crystallise or unmix. VASP then calculated the cells in r²SCAN+rVV10 at one k-point, without spin. A cell counts as relaxed if no force is over 0.15 eV/Å. A learned potential proposes how the ions follow a strain or a field, and directions in which it slides are pinned. That can leave one cell's modulus a fifth too high. The moduli are Voigt's averages, an upper bound. Neighbours are counted within 1.32 times the cation's usual distance to its three nearest anions, and their means are over the cations. The mean bond length averages each kind of bond's median. The formation energy is from the elements' crystals and molecules, whose runs had their own cutoff and k-meshes, with no correction. The electrons' responses are plain r²SCAN's. The spectrum is of independent electrons on a finer mesh, with the empty bands raised by HSE06's shift. Tauc's line is fitted where α is 30,000 to 200,000 per cm, and no gap is given where it ends well below the cells' lowest transitions. The index is at 633 nm, from ε∞ in a finite field, with that spectrum's dispersion.", "check_against_measurements": {"summary": "Against measurements on dense films and bulk glasses of oxides and oxynitrides, this method's mean error, and its root-mean-square error in a change, were: density 1% low and 5% (45 cases); Young's modulus 18% low and 21% (29 cases); index 1% high and 3% (34 cases); dielectric constant κ 3% low and 37% (76 cases); Tauc gap 13% low and 23% (31 cases, and 1 with no value). Over amorphous materials of all sorts, they were 1% high and 2% for 50 bond lengths, and 1% high and 13% for 53 coordination numbers. No formation energy or thermal conductivity was compared.", "properties": {"density": {"bar": "met", "least_change_taken_as_resolved": "12%"}, "Young's modulus": {"bar": "missed, with an error in a change of 21% (23% among films), against a bar of 11% and 64% for predicting no change", "least_change_taken_as_resolved": "26%"}, "refractive index": {"bar": "missed, with an error in a change of 4.1% among films, against a bar of 3.5% and 19% for predicting no change", "least_change_taken_as_resolved": "7%"}, "dielectric constant κ": {"bar": "missed, with an error in a change of 37% (45% among films), against a bar of 15% and 90% for predicting no change", "least_change_taken_as_resolved": "57%"}, "Tauc gap": {"bar": "missed, with an error in a change of 23%, against a bar of 9% and 39% for predicting no change", "least_change_taken_as_resolved": "26%"}, "mean bond length": {"bar": "missed, with an error in a change of 2.7% among films, against a bar of 2% and 22% for predicting no change", "least_change_taken_as_resolved": "4%"}, "mean coordination number": {"bar": "missed, with an error in a change of 13% (15% among films), against a bar of 10% and 69% for predicting no change", "least_change_taken_as_resolved": "17%"}}}, "atoms_in_the_cell": {"La": 7, "Nb": 13, "O": 67, "Ti": 12}, "density_g_per_cm3": 4.973, "youngs_modulus_gpa": 97.003, "mean_coordination": 6.156, "mean_bond_length_angstrom": 2.103, "formation_energy_ev_per_atom": -3.247, "static_dielectric_constant": 26.237, "refractive_index": 2.24, "tauc_gap_ev": 4.238, "bulk_modulus_gpa": 73.796, "shear_modulus_gpa": 37.864, "electronic_dielectric_constant": 4.777, "hse06_gap_between_levels_at_gamma_ev": 4.359, "failures": [], "structure_from_the_learned_potential": {"cubic_cell_side_angstrom": 10.862, "positions_angstrom": {"La": [[5.897, 3.662, 7.355], [3.293, 3.514, 4.526], [10.686, 10.33, 0.135], [6.444, 0.057, 9.226], [2.318, 10.617, 3.421], [5.893, 8.529, 5.471], [10.105, 4.77, 4.998]], "Nb": [[3.212, 1.479, 9.378], [6.801, 7.052, 9.162], [8.676, 8.925, 2.962], [0.083, 2.726, 2.116], [4.029, 5.881, 10.143], [4.244, 0.55, 6.239], [1.939, 7.692, 5.681], [6.359, 4.968, 3.551], [0.548, 7.411, 2.736], [6.158, 8.139, 1.473], [5.009, 1.739, 1.731], [9.031, 1.757, 7.155], [9.154, 8.928, 8.213]], "O": [[3.378, 7.943, 10.246], [1.918, 9.669, 1.178], [8.75, 10.309, 9.416], [4.937, 7.222, 8.441], [6.381, 10.81, 5.843], [6.705, 1.269, 2.831], [9.009, 10.669, 6.967], [1.186, 3.433, 6.307], [0.593, 0.987, 2.237], [9.955, 8.531, 6.453], [2.582, 0.606, 7.567], [10.146, 8.334, 1.52], [3.732, 7.572, 5.796], [3.613, 4.345, 6.855], [3.484, 1.939, 2.759], [10.247, 5.9, 2.198], [4.15, 2.113, 0.014], [5.609, 6.616, 2.924], [5.709, 4.832, 5.237], [1.321, 9.526, 5.602], [2.123, 8.243, 7.797], [9.9, 6.592, 8.017], [8.619, 10.53, 4.287], [1.48, 1.04, 10.171], [2.268, 8.103, 3.655], [8.831, 5.087, 10.493], [3.765, 10.373, 9.71], [10.588, 9.227, 3.664], [4.766, 9.767, 7.424], [2.327, 5.792, 9.162], [0.768, 3.564, 3.608], [8.141, 4.904, 3.79], [5.532, 3.588, 2.59], [9.105, 3.861, 7.126], [0.933, 3.499, 0.603], [1.285, 6.126, 6.863], [2.225, 2.995, 8.814], [3.129, 5.633, 3.895], [10.718, 1.74, 8.099], [8.258, 7.826, 4.31], [8.445, 7.697, 9.857], [10.789, 0.977, 5.604], [4.175, 10.169, 4.837], [6.71, 1.567, 0.303], [2.604, 1.335, 5.292], [7.606, 1.949, 8.261], [9.079, 2.684, 2.431], [4.816, 4.493, 9.334], [4.46, 10.801, 1.563], [7.31, 5.518, 8.283], [4.236, 8.267, 1.829], [0.453, 6.7, 4.549], [5.924, 6.575, 10.812], [8.195, 2.175, 5.433], [8.695, 10.601, 1.525], [3.819, 5.403, 1.046], [6.649, 9.291, 2.883], [4.817, 1.575, 8.179], [7.932, 7.434, 1.616], [0.065, 4.239, 8.947], [0.137, 6.695, 10.423], [7.231, 8.462, 7.769], [5.096, 2.104, 5.555], [6.048, 9.127, 10.76], [1.829, 6.783, 1.595], [0.022, 8.822, 9.044], [9.806, 1.843, 0.051]], "Ti": [[3.708, 8.686, 8.503], [10.268, 9.962, 5.431], [3.448, 6.597, 2.499], [9.484, 6.488, 0.58], [0.392, 2.652, 9.933], [9.299, 5.0, 8.64], [0.765, 7.04, 8.764], [1.25, 1.623, 6.649], [3.526, 9.468, 0.524], [7.264, 0.872, 4.573], [2.082, 4.563, 7.631], [8.199, 1.441, 1.322]]}}, "structure_relaxed_by_dft": {"cubic_cell_side_angstrom": 10.851, "positions_angstrom": {"La": [[5.884, 3.674, 7.343], [3.256, 3.532, 4.559], [10.679, 10.328, 0.136], [6.442, 0.025, 9.174], [2.338, 10.627, 3.407], [5.904, 8.538, 5.457], [10.135, 4.823, 5.071]], "Nb": [[3.218, 1.46, 9.378], [6.781, 7.052, 9.182], [8.673, 8.902, 2.93], [0.052, 2.764, 2.109], [4.013, 5.861, 10.185], [4.234, 0.559, 6.241], [1.956, 7.682, 5.659], [6.399, 4.955, 3.489], [0.562, 7.427, 2.714], [6.137, 8.119, 1.471], [5.049, 1.738, 1.726], [9.019, 1.762, 7.136], [9.151, 8.912, 8.206]], "O": [[3.361, 7.933, 10.218], [1.89, 9.626, 1.195], [8.743, 10.284, 9.43], [4.932, 7.2, 8.446], [6.373, 10.836, 5.85], [6.68, 1.234, 2.835], [9.002, 10.654, 6.995], [1.194, 3.437, 6.291], [0.616, 1.042, 2.24], [9.941, 8.528, 6.438], [2.571, 0.579, 7.57], [10.12, 8.306, 1.486], [3.759, 7.584, 5.795], [3.61, 4.364, 6.86], [3.582, 1.943, 2.825], [10.259, 5.897, 2.187], [4.137, 2.109, 0.018], [5.583, 6.618, 2.951], [5.662, 4.732, 5.132], [1.325, 9.511, 5.581], [2.109, 8.223, 7.764], [9.887, 6.579, 7.978], [8.623, 10.509, 4.303], [1.467, 1.059, 10.176], [2.286, 8.115, 3.629], [8.809, 5.023, 10.507], [3.745, 10.356, 9.692], [10.575, 9.235, 3.625], [4.765, 9.764, 7.425], [2.331, 5.789, 9.149], [0.739, 3.595, 3.606], [8.166, 4.965, 3.85], [5.675, 3.597, 2.407], [9.093, 3.865, 7.146], [0.94, 3.518, 0.592], [1.278, 6.106, 6.824], [2.213, 2.97, 8.776], [3.018, 5.674, 3.939], [10.689, 1.754, 8.111], [8.239, 7.853, 4.319], [8.45, 7.65, 9.862], [10.766, 0.982, 5.634], [4.18, 10.166, 4.829], [6.707, 1.501, 0.292], [2.582, 1.328, 5.297], [7.58, 1.94, 8.231], [9.036, 2.677, 2.45], [4.797, 4.486, 9.354], [4.439, 10.772, 1.53], [7.291, 5.521, 8.284], [4.22, 8.244, 1.807], [0.442, 6.756, 4.536], [5.906, 6.535, 10.834], [8.198, 2.184, 5.414], [8.721, 10.603, 1.565], [3.786, 5.365, 1.096], [6.643, 9.299, 2.848], [4.806, 1.573, 8.17], [7.908, 7.395, 1.629], [0.094, 4.272, 8.921], [0.114, 6.636, 10.401], [7.23, 8.462, 7.788], [5.05, 2.129, 5.587], [6.075, 9.054, 10.699], [1.835, 6.797, 1.562], [0.029, 8.792, 9.05], [9.793, 1.869, 0.066]], "Ti": [[3.698, 8.655, 8.473], [10.261, 9.963, 5.416], [3.427, 6.597, 2.527], [9.46, 6.454, 0.588], [0.416, 2.675, 9.914], [9.285, 5.001, 8.66], [0.753, 7.013, 8.758], [1.252, 1.626, 6.671], [3.501, 9.454, 0.523], [7.284, 0.867, 4.555], [2.074, 4.564, 7.639], [8.228, 1.449, 1.278]]}}, "run_times": ["melt and quench on the learned potential PET-MAD-S 1.6 (with VASP's single points, to correct its pressure), 6 runs (99 to 102 atoms): 5,190 to 16,256 s each on 4 vCPUs (AMD EPYC, Intel Xeon).", "r²SCAN+rVV10 relaxation in VASP, 6 runs (99 to 102 atoms): 669 to 2,518 s each on 16 vCPUs (AMD EPYC, Intel Xeon).", "r²SCAN response to a field in VASP, 4 runs (99 to 102 atoms): 2,612 to 5,583 s each on 16 vCPUs (AMD EPYC, Intel Xeon).", "r²SCAN+rVV10 force constants in VASP, 4 runs (99 to 102 atoms): 888 to 1,447 s each on 16 vCPUs (AMD EPYC, Intel Xeon).", "r²SCAN+rVV10 elastic constants in VASP, 6 runs (99 to 102 atoms): 1,276 to 2,136 s each on 16 vCPUs (AMD EPYC, Intel Xeon).", "HSE06 levels in VASP, 4 runs (99 to 102 atoms): 351 to 512 s each on 16 vCPUs (AMD EPYC, Intel Xeon).", "r²SCAN optical spectrum in VASP, 4 runs (99 to 102 atoms): 1,102 to 1,541 s each on 16 vCPUs (AMD EPYC, Intel Xeon).", "r²SCAN response to a field in VASP (again, by damped steps, as the Born charges had missed their sum rule), 2 runs (99 to 102 atoms): 5,124 to 5,906 s each on 16 vCPUs (AMD EPYC)."]}